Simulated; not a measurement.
{"material": "amorphous Ni₆₀Fe₁₃B₁₂Si₁₀Cr₅", "nominal_atomic_percent": {"B": 12.0, "Cr": 5.0, "Fe": 13.0, "Ni": 60.0, "Si": 10.0}, "how_its_cells_were_made": "The learned potential PET-OMat-S 1.0 cooled 6 melts of about 100 atoms (starting temperature 2600 to 3000 K) at 71 to 83 K/ps, with its pressure corrected to DFT's, to 45% of their starting temperature, and then to 300 K in a few ps. VASP, in r²SCAN at one k-point, with collinear spin from a ferromagnetic start, then relaxed each glass's atoms and volume at 0 K. So fast a quench leaves more disorder than a real glass has, and the composition may really crystallise or unmix.", "cell": "Number 5 of 6. One cell's values scatter about the glass's.", "atoms_in_the_cell": {"B": 12, "Cr": 5, "Fe": 13, "Ni": 60, "Si": 10}, "structure": {"method": "A learned potential's quench, relaxed in r²SCAN by VASP.", "cubic_cell_side_angstrom": 10.154, "positions_angstrom": {"B": [[1.46, 8.48, 3.65], [5.68, 1.84, 0.29], [4.91, 4.62, 9.17], [1.16, 3.74, 4.99], [7.91, 2.65, 7.75], [9.17, 9.17, 8.83], [1.53, 5.02, 3.81], [2.52, 6.29, 1.35], [8.92, 6.36, 3.84], [2.86, 3.25, 1.13], [7.49, 4.29, 0.81], [1.67, 0.28, 6.99]], "Cr": [[0.2, 6.53, 0.7], [3.58, 9.84, 6.07], [7.34, 5.0, 4.75], [8.94, 3.12, 5.39], [4.48, 1.37, 4.39]], "Fe": [[8.31, 7.68, 9.97], [7.0, 1.67, 4.34], [9.62, 8.36, 4.43], [4.3, 9.68, 2.07], [2.77, 3.23, 3.57], [5.55, 5.13, 6.92], [9.78, 4.21, 3.34], [9.86, 7.14, 8.1], [0.31, 9.96, 2.46], [10.13, 5.6, 5.41], [5.95, 7.63, 5.99], [0.49, 8.87, 0.15], [9.24, 0.59, 4.74]], "Ni": [[7.62, 2.3, 0.33], [6.79, 3.96, 8.83], [8.99, 8.03, 2.09], [6.5, 8.4, 1.61], [3.36, 8.67, 4.12], [0.79, 5.03, 9.11], [3.43, 4.34, 7.71], [9.82, 9.35, 6.92], [9.52, 3.13, 8.69], [3.25, 0.45, 8.45], [5.59, 3.72, 0.85], [2.6, 5.18, 5.47], [8.4, 7.03, 6.05], [8.93, 1.69, 2.54], [8.65, 0.88, 8.77], [5.77, 9.48, 4.06], [0.21, 1.63, 6.75], [5.23, 10.12, 10.09], [7.38, 9.02, 7.9], [1.5, 4.68, 1.79], [3.72, 7.2, 6.36], [8.44, 4.77, 7.14], [4.07, 2.59, 9.49], [4.33, 7.09, 1.02], [4.92, 5.82, 4.66], [4.41, 3.63, 5.39], [6.39, 5.89, 0.1], [7.96, 1.09, 6.6], [9.51, 3.84, 0.9], [6.26, 1.52, 8.48], [2.19, 7.0, 9.64], [1.2, 2.28, 1.97], [7.67, 9.22, 5.47], [2.9, 6.47, 3.36], [4.86, 8.89, 7.87], [0.84, 0.52, 8.81], [4.45, 6.54, 8.62], [8.36, 9.98, 0.76], [3.88, 4.73, 2.16], [3.17, 4.85, 10.07], [8.36, 5.77, 1.96], [7.26, 7.41, 3.82], [7.07, 6.6, 8.01], [0.92, 3.97, 6.95], [2.03, 8.56, 7.74], [2.34, 0.54, 0.69], [4.16, 1.99, 1.86], [6.57, 3.06, 6.36], [6.37, 1.01, 2.05], [0.59, 6.67, 3.08], [1.49, 7.5, 5.48], [6.07, 5.6, 2.47], [7.51, 3.51, 2.65], [4.44, 1.94, 7.01], [0.67, 2.04, 4.14], [1.52, 2.88, 9.87], [2.21, 8.3, 1.78], [2.48, 0.59, 3.16], [1.3, 9.94, 5.08], [2.41, 2.05, 5.7]], "Si": [[1.94, 6.15, 7.47], [3.3, 8.86, 9.83], [9.9, 1.54, 0.42], [5.41, 3.55, 3.39], [5.99, 8.02, 9.59], [7.86, 9.73, 3.07], [2.24, 2.36, 7.9], [5.03, 7.49, 3.16], [5.92, 0.25, 6.42], [8.63, 5.31, 9.4]]}}, "density": {"method": "The volume that VASP's r²SCAN gave after the learned potential's quench.", "known_error": "Against 31 measured amorphous metals it was 3% high on average, and its root-mean-square error in a change was 9%.", "g_per_cm3": 7.8}}